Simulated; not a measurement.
{"formula": "BiMgIn2O6", "space_group": "R3", "property": "Bader charges", "method": {"name": "r²SCAN, with Bader's analysis of the density", "program": "our DFT code", "known_error": "In our tests on over 100 crystals, our DFT code's and VASP's mean charges of an element differed by 0.01 e in the median, and by about 0.3 e at most, in perchlorates, where our DFT code's match a calculation with all the electrons."}, "notes": ["Sites are numbered by element in the order of the structure's list, and are given only where an element's atoms differ by 0.05 e or more.", "A Bader charge is not an oxidation state: in a salt it's usually smaller, and in an alloy it also counts how the atoms share the space.", "Our own script averages the atoms' charges, and gives any maximum of the density on a bond between two like atoms of a non-metal or metalloid to those atoms.", "The values leave out spin–orbit coupling.", "The remaining notes are on the crystal's structure and ground state.", "The gap of an oxide of Zn, Cd, In or tetravalent Sn in r²SCAN is often half the real one.", "r²SCAN can choose the wrong magnetic order, or give one to a crystal that really has none."], "caution": "The crystal's structure or ground state is in some doubt; see the notes after the results.", "values": {"mean_charges_e": {"Bi": 2.15, "Mg": 1.76, "In": 1.94, "O": -1.3}, "charges_of_unlike_sites_e": {"O1": -1.27, "O2": -1.33}, "mean_basin_volumes_Å3": {"Bi": 15.6, "Mg": 5.0, "In": 12.1, "O": 13.9}}, "structure": {"cell": {"a": 5.525, "c": 14.548}, "sites": [["Bi", "3a", 0, 0, 0], ["Mg", "3a", 0, 0, 0.4959], ["In", "3a", 0, 0, 0.2808], ["In", "3a", 0, 0, 0.7862], ["O", "9b", 0.0132, 0.2927, 0.392], ["O", "9b", 0.0357, 0.6729, 0.5567]], "relaxed_in": "r²SCAN", "starting_structure": "a calculated one from the Alexandria database"}, "ground_state": {"method": "r²SCAN", "program": "our DFT code", "energy_above_hull_meV_per_atom": 82, "magnetic_order": "antiferromagnetic"}, "notes_on_the_results": {"notes": ["The remaining notes are on the crystal's structure and ground state.", "By the formula's charges, its Bi has a partly filled s shell, so in the real crystal those ions may split into two valences, and have no moments. In our tests the lowest forms of BaBiO₃, SrBiO₃ and BiO₂ had two Bi sites and no moments."]}, "run_times": {"this_property": ["Our DFT code, r²SCAN single point with Bader charges (20 atoms, 392 k-points, spin-polarised): 56 s on 16 vCPUs (AMD EPYC)."]}}